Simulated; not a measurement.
{"material": "amorphous Al₆₅Pb₂₅Si₁₀ oxide", "nominal_atomic_percent": {"Al": 26.8, "O": 58.76, "Pb": 10.31, "Si": 4.12}, "how_its_cells_were_made": "The learned potential PET-MAD-S 1.6 cooled 6 melts of about 97 atoms (starting temperature 3300 to 3900 K) at 72 to 85 K/ps, with its pressure corrected to DFT's, to 45% of their starting temperature, and then to 300 K in a few ps. VASP, in r²SCAN+rVV10 without spin, then relaxed each glass's atoms and volume at 0 K. Springs kept the hot anions from pairing. So fast a quench leaves more disorder than a real glass has, and the composition may really crystallise or unmix.", "cell": "Number 6 of 6. One cell's values scatter about the glass's.", "atoms_in_the_cell": {"Al": 26, "O": 57, "Pb": 10, "Si": 4}, "structure": {"method": "A learned potential's quench, last relaxed in r²SCAN+rVV10 by our DFT code.", "cubic_cell_side_angstrom": 11.019, "positions_angstrom": {"Al": [[9.0, 10.85, 9.21], [4.34, 10.07, 6.82], [3.81, 7.25, 2.72], [2.0, 4.14, 8.43], [1.1, 8.26, 2.65], [10.68, 0.12, 3.87], [7.94, 8.07, 5.05], [10.88, 9.64, 0.29], [3.53, 9.96, 3.44], [10.32, 4.33, 9.69], [6.87, 9.5, 7.37], [5.4, 4.97, 0.99], [4.32, 1.98, 7.65], [10.73, 9.14, 5.54], [1.0, 3.01, 5.55], [7.7, 2.25, 8.63], [9.85, 1.05, 6.77], [2.8, 9.02, 0.3], [3.53, 1.12, 4.94], [7.62, 0.26, 3.64], [5.21, 7.13, 6.52], [6.55, 9.27, 2.56], [2.34, 8.05, 5.64], [1.53, 5.67, 4.09], [5.07, 9.14, 9.88], [6.52, 1.41, 6.27]], "O": [[2.52, 5.77, 8.97], [7.53, 9.53, 4.1], [8.39, 9.83, 7.98], [9.53, 7.93, 5.7], [0.18, 9.42, 3.81], [4.2, 10.09, 0.02], [2.3, 1.64, 0.89], [5.24, 6.24, 5.0], [0.96, 1.06, 3.2], [6.79, 7.98, 6.42], [8.75, 7.07, 10.65], [2.64, 7.68, 1.44], [7.2, 1.63, 4.65], [3.11, 5.72, 3.34], [5.42, 6.3, 2.31], [1.11, 8.93, 6.55], [6.08, 10.71, 6.34], [10.17, 10.82, 5.58], [6.45, 4.32, 3.61], [4.85, 8.83, 2.86], [6.58, 11.0, 2.27], [3.64, 0.35, 7.84], [10.44, 5.74, 8.63], [10.36, 2.41, 5.76], [8.2, 1.57, 7.07], [3.92, 0.73, 3.21], [1.57, 6.46, 5.68], [5.33, 9.38, 8.21], [7.59, 6.77, 3.92], [0.93, 4.05, 4.16], [7.77, 8.53, 1.57], [3.71, 7.93, 9.85], [3.87, 8.27, 6.46], [10.12, 4.38, 0.43], [4.73, 5.66, 10.56], [9.23, 0.83, 3.22], [0.5, 6.66, 3.14], [4.8, 1.94, 5.9], [2.16, 1.79, 5.66], [3.54, 10.4, 5.21], [2.61, 8.35, 3.87], [4.31, 3.71, 1.53], [9.25, 9.65, 10.55], [3.28, 3.0, 8.54], [0.09, 0.24, 0.87], [8.72, 3.59, 9.21], [6.69, 8.67, 10.25], [0.9, 3.54, 9.68], [2.25, 10.12, 1.94], [1.12, 4.08, 6.95], [6.05, 2.25, 8.01], [10.88, 8.31, 1.35], [7.0, 4.54, 0.41], [7.98, 1.09, 9.89], [4.98, 6.32, 8.05], [1.34, 9.42, 10.34], [10.41, 0.61, 8.4]], "Pb": [[4.19, 3.76, 3.77], [7.38, 5.69, 9.47], [10.4, 5.52, 6.38], [1.8, 3.88, 0.93], [0.87, 7.64, 8.68], [1.73, 0.91, 9.22], [4.85, 1.18, 1.12], [8.46, 2.82, 0.68], [8.89, 3.03, 4.08], [9.57, 6.39, 1.87]], "Si": [[1.43, 0.57, 1.74], [6.25, 5.9, 3.75], [4.0, 6.38, 9.34], [8.09, 8.49, 11.01]]}}, "density": {"method": "The volume that VASP's r²SCAN+rVV10 gave after the learned potential's quench.", "known_error": "It was 4% from the measured density (root mean square) in 45 oxide glasses and dense films.", "g_per_cm3": 4.71}, "thermal_conductivity": {"method": "Calculated by the harmonic theory of Allen and Feldman, in r²SCAN+rVV10 without spin, by our plane-wave PAW DFT code. That relaxed the cell's atoms again at its volume, to 0.003 eV/Å, and found its force constants by perturbation theory, at 500 eV and Γ. They were interpolated to 4×4×4 wavevectors, with the long-ranged forces of the Born charges. A mode's diffusivity sums its couplings to the others by the heat flux, and we gave that sum's delta function a Gaussian's standard deviation of 1.3 meV, which is four spacings of the lower half of the modes. The modes have Bose–Einstein statistics, and the structure is frozen at every temperature. Anharmonicity, the long free paths of sound waves, any electrons' heat and a film's interfaces are left out.", "known_error": "It usually reads low, and it failed its check on films. For about 55 bulk oxide glasses at room temperature, it gave a median 0.8 of the measured value, and 0.65 to 1.1 for eight in ten. About a quarter of those were measured as diffusivities, which we multiplied by our own heat capacities. For 19 oxide and nitride films the median was 0.8 too, but that range was 0.5 to 1.6, and it predicted the changes between one laboratory's films no better than assuming none. In–Zn and In–Ga–Zn oxides read 0.45 to 0.75, and no oxide of Hf or Zr could be checked. Other temperatures are nearly unchecked, and the cold values can be much lower still, as Si₃N₄'s was at 100 K.", "at_300_k_w_per_m_k": 0.728, "along_x_y_and_z_at_300_k_w_per_m_k": [0.837, 0.653, 0.694], "by_temperature_w_per_m_k": {"100 K": 0.335, "150 K": 0.484, "200 K": 0.592, "250 K": 0.671, "300 K": 0.728, "400 K": 0.801, "500 K": 0.844, "600 K": 0.87}}, "dielectric_response": {"method": "Perturbation theory in r²SCAN+rVV10 by our DFT code, on a shifted 2×2×2 mesh, with the ions' part from the harmonic modes at Γ. One soft mode can dominate that part in a cell.", "known_error": "These weren't themselves checked against measurements. In 356 oxide cells both constants were a median 2% above those of a method in VASP, whose static constant erred by about 25% against measured oxides. That one was 1.6 to 1.8 times too high for five of nine films with much La or Zr, and only 0.4 to 0.6 of the four highest measured constants, those of Nb₂O₅, SrTa₂O₆, LaLuO₃ and a bismuth borate.", "electronic_dielectric_constant": 3.27, "static_dielectric_constant": 13.1, "mean_born_charges_e": {"Al": 2.75, "O": -1.96, "Pb": 2.78, "Si": 3.11}}, "run_times": ["r²SCAN+rVV10 relaxation, perturbation theory with a field and Allen–Feldman sums in our DFT code (97 atoms): 368 s on 16 vCPUs (AMD EPYC)."]}